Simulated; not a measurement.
{"formula": "CuNiV4O12", "space_group": "C2", "property": "magnetic ground state among collinear orders", "method": {"name": "r²SCAN+U (U = 2.4 eV on Ni and 1 eV on V)", "program": "dft", "known_error": "On oxides and halides with a U in our tests, it told rightly whether a magnet has a net moment or is an antiferromagnet in 158 of 184, missed measured ordered moments by 0.3 μB on average, and gave an order to 10 of 11 that really have none. Its competing phases and elements may have used one too. Put on one zero, their energies agreed within 0.13 meV per atom in nine of ten, but about one magnetic run in fifty ended in another state."}, "notes": ["The moments are spins alone, and a site's is that within a sphere whose radius is about 0.4 of its atom's shortest bond.", "A label such as V1 counts that element's sites, in the structure's order.", "r²SCAN binds monovalent Cu in oxides too weakly against divalent Cu and the metal, by about 0.1 eV for each Cu atom in our test against measurement. So it makes Cu₂O unstable against CuO and Cu, though the real one is stable."], "caution": "Some of these results are doubtful; see the notes after them.", "values": {"magnetic_order": "ferromagnetic", "kind_of_order_is_decided_in_this_method": false, "net_moment_μB_per_formula_unit": 3.0, "magnetisation_T": 0.15, "site_moments_μB": {"Cu": 0.69, "Ni": 1.68, "V1": 0.03, "V2": 0.04, "O1": 0.07, "O6": 0.05}, "list_of_orders": [{"order": "parallel spins", "energy_meV_per_magnetic_atom": 0}, {"order": "spins opposed in half of the Cu–Ni pairs at 3.24 Å and half at 5.62 Å", "energy_meV_per_magnetic_atom": 0.1}, {"order": "spins opposed in none of the Cu–Ni pairs at 3.24 Å and half at 5.62 Å", "energy_meV_per_magnetic_atom": 0.2}, {"order": "Cu opposed to Ni (spins opposed in all of the Cu–Ni pairs at 3.24 Å and all at 5.62 Å)", "energy_meV_per_magnetic_atom": 0.3}]}, "structure": {"cell": {"a": 9.76, "b": 8.753, "c": 5.822, "beta": 109.39}, "sites": [["Cu", "2a", 0, -0.0021, 0], ["Ni", "2b", 0, 0.8363, 0.5], ["V", "4c", 0.1996, 0.5063, 0.4835], ["V", "4c", 0.205, 0.3229, 0.9915], ["O", "4c", 0.1103, 0.8376, 0.8924], ["O", "4c", 0.1203, 0.003, 0.4215], ["O", "4c", 0.1353, 0.4249, 0.1873], ["O", "4c", 0.1418, 0.4008, 0.6975], ["O", "4c", 0.1438, 0.6842, 0.4718], ["O", "4c", 0.1474, 0.1444, 0.9829]], "relaxed_in": "r²SCAN+U (U = 2.4 eV on Ni and 1 eV on V)", "starting_structure": "a calculated one from the Materials Project"}, "ground_state": {"method": "r²SCAN+U", "program": "dft", "energy_above_hull_meV_per_atom": 10}, "notes_on_the_results": {"notes": ["By their coarse meshes of k-points, the list's energies can be several meV off.", "The lowest orders that were compared lie within 1 meV per magnetic atom of each other, so in this method the crystal would order only below about 10 K, if at all, unless other pairs of spins couple more strongly.", "The magnetic order is undecided, since the lowest states are too close to rank with confidence. One of them has opposed spins and no net moment, and the values are for another.", "This is the lowest state found from 12 collinear starts. The list's distances and energies, per Cu or Ni atom, are from rougher runs with fewer k-points, on the structure relaxed from parallel spins. With the full k-points, and relaxed only where that promised a gain, the best other state lies 0.1 meV per Cu or Ni atom higher. In the rougher runs, an opposed order at +1.3 meV per Cu or Ni atom has a gap in r²SCAN+U that is 0.09 eV wider than parallel spins'. The list leaves out further states, from +0.7 up.", "The crystal has moments on Cu, which has no U, and in our tests on such compounds the gap in r²SCAN+U was typically a third of HSE06's."]}}